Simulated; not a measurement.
{"formula": "Au3In", "space_group": "Pmmn", "property": "pair of antisites", "of": {"defect": "Au and In on each other's sites", "charge": 0}, "method": {"name": "r²SCAN supercell, relaxed in a fixed cell", "program": "dft", "known_error": "It wasn't checked against measurement; in our tests larger cells changed it by up to 0.52 eV, and may change it by more where the two atoms aren't neighbours or leave their sites."}, "notes": ["Two nearby atoms of unlike elements, from among Au and In, were exchanged in a supercell of 64 atoms that repeats every 11.2 Å, and all atoms were relaxed in the fixed cell.", "An element's sites are numbered in the order in which the structure lists them.", "The values leave out spin–orbit coupling."], "caution": "The crystal's structure or ground state is in some doubt; see the notes after the results.", "structure": {"origin_choice": 2, "cell": {"a": 4.745, "b": 6.01, "c": 5.157}, "sites": [["Au", "2a", 0.25, 0.25, 0.1612], ["Au", "4e", 0.25, 0.0016, 0.6651], ["In", "2b", 0.25, 0.75, 0.1707]], "relaxed_in": "r²SCAN", "starting_structure": "a measured one from the Crystallography Open Database"}, "values": {"energy_to_exchange_two_nearby_atoms_eV": 0.43}, "ground_state": {"method": "r²SCAN", "program": "dft", "energy_above_hull_meV_per_atom": 1, "magnetic_order": "none"}, "notes_on_the_results": {"notes": ["The cheapest pair is Au2–In (2.96 Å), whose exchange takes 0.43 eV.", "The mean distance to the atoms that were nearest to each site goes from 2.96 to 3.00 Å with In on Au2's site (9 Au and 3 In, which end at 2.83 to 3.27 Å) and from 2.96 to 2.95 Å with Au on In's site (11 Au and 1 In, which end at 2.85 to 3.08 Å).", "A learned potential (PET-OMat) gave DFT its first guesses, and found no other low minimum by pushing the atoms around this pair, leaving aside any in which it goes back. Also relaxed: Au2–In (2.93 Å), 0.02 eV higher; Au2–In (3.01 Å), 0.07 eV higher; Au1–In (3.01 Å), 0.09 eV higher; Au1–In (2.93 Å), 0.09 eV higher.", "The remaining notes are on the crystal's structure and ground state.", "Learned potentials relaxed some other structures of this formula and put them higher, and DFT didn't calculate them, so one may still be lower."]}, "run_times": {"this_property": ["The learned potential PET-OMat, relaxations of a supercell with an antisite pair (64 atoms, 5 defect positions): 25 s on 16 vCPUs (AMD EPYC).", "r²SCAN relaxation in a fixed cell, 6 runs (64 atoms, 16 k-points, 4 steps): 55 s to 1.7 min each on 16 vCPUs (AMD EPYC), summing to 6.9 min.", "r²SCAN single point, 6 runs: from 11 s (8 atoms, 1,000 k-points) to 5.9 min (64 atoms, 5×5×5 k-mesh) on 16 vCPUs (AMD EPYC), summing to 20 min.", "r²SCAN single point (8 atoms, 128 k-points): 9 s on 4 vCPUs (AMD EPYC).", "Together these used 7.3 vCPU-hours.", "Its runs, timed or not, include those on the perfect crystal."]}}